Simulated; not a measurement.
{"formula": "Ca2RuP4", "space_group": "Pbca", "property": "effective masses", "method": {"name": "r²SCAN without spin–orbit coupling or phonons, as the bare bands' conductivity masses, averaged over each edge's carriers at 300 K", "program": "The DFT code and BoltzTraP2 26.3.1", "known_error": "We have no test on the edges of a gap that may lie between d levels, whose masses depend strongly on the functional."}, "notes": ["A carrier's mass is the harmonic mean over directions.", "The distance to the next band is the least at one k-point, among the states within 0.1 eV of the edge.", "Coordinates of k are in the reciprocal axes of the conventional cell."], "caution": "Some of these results are doubtful; see the notes after them.", "values": {"electron_mass_mₑ": 0.44, "electron_masses_by_direction_mₑ": {"along c": 0.22, "along b": 0.55, "along a": 1.9}, "electron_density_of_states_mass_mₑ": 0.92, "effective_density_of_conduction_states_at_300_K_per_cm3": 2.2e+19, "conduction_bottom_at": "near k = (0, 0.25, 0)", "distance_to_the_next_conduction_band_eV": 0.61, "hole_mass_mₑ": 1.1, "hole_masses_by_direction_mₑ": {"along c": 0.76, "along a": 0.87, "along b": 3.1}, "hole_density_of_states_mass_mₑ": 2.2, "effective_density_of_valence_states_at_300_K_per_cm3": 8.4e+19, "valence_top_at": "Γ", "distance_to_the_next_valence_band_eV": 0.0}, "structure": {"cell": {"a": 5.973, "b": 5.978, "c": 15.155}, "sites": [["Ca", "8c", 0.0044, 0.2192, 0.3368], ["Ru", "4a", 0, 0, 0], ["P", "8c", 0.0041, 0.2208, 0.1434], ["P", "8c", 0.1338, 0.1322, 0.5197]], "relaxed_in": "r²SCAN", "starting_structure": "a calculated one from the Alexandria database"}, "ground_state": {"method": "r²SCAN", "program": "dft", "energy_above_hull_meV_per_atom": 67, "magnetic_order": "none"}, "notes_on_the_results": {"notes": ["The gap of these bands, 0.47 eV, is well under HSE06's with spin–orbit coupling, 0.99, but HSE06 can overstate the gaps of such compounds, so either may be the nearer.", "The remaining notes are on the crystal's structure and ground state.", "In r²SCAN, a gap as narrow as this crystal's is often half the real one, or less."]}, "run_times": {"this_property": ["r²SCAN single point with band energies, 6 runs (28 atoms, 50 k-points): from 21 s (bands at 27 k-points) to 59 s (bands at 320 k-points) on 16 vCPUs (AMD EPYC), summing to 4.7 min.", "r²SCAN single point with band energies (28 atoms, 50 k-points, bands at 1 k-point): 32 s on 4 vCPUs (AMD EPYC).", "BoltzTraP2, band interpolation and Boltzmann transport (28 atoms, 6 bands, 648 irreducible k-points): 12 s on 4 vCPUs (AMD EPYC).", "Together these used 78 vCPU-minutes."]}}